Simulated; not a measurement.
{"formula": "CuZnRhO4", "space_group": "Imma", "property": "Bader charges", "method": {"name": "r²SCAN+U (U = 3 eV on Cu), with Bader's analysis of the density", "program": "our DFT code", "known_error": "In our tests on over 100 crystals, our DFT code's and VASP's mean charges of an element differed by 0.01 e in the median, and by about 0.3 e at most, in perchlorates, where our DFT code's match a calculation with all the electrons."}, "notes": ["Sites are numbered by element in the order of the structure's list, and are given only where an element's atoms differ by 0.05 e or more.", "A Bader charge is not an oxidation state: in a salt it's usually smaller, and in an alloy it also counts how the atoms share the space.", "Our own script averages the atoms' charges, and gives any maximum of the density on a bond between two like atoms of a non-metal or metalloid to those atoms.", "Electrons between the atoms, as in an electride, count as an atom's unless the density has a maximum there.", "The remaining notes are on the crystal's structure and ground state.", "r²SCAN+U can choose the wrong magnetic order, or give one to a crystal that really has none."], "caution": "The crystal's structure or ground state is in some doubt; see the notes after the results.", "structure": {"cell": {"a": 5.701, "b": 5.99, "c": 8.908}, "sites": [["Cu", "4c", 0.25, 0.25, 0.25], ["Zn", "4e", 0, 0.25, 0.6558], ["Rh", "4a", 0, 0, 0], ["O", "8h", 0, 0.0295, 0.2255], ["O", "8i", 0.2271, 0.25, 0.9795]], "relaxed_in": "r²SCAN+U (U = 3 eV on Cu)", "starting_structure": "a calculated one from the Alexandria database"}, "values": {"mean_charges_e": {"Cu": 1.22, "Zn": 1.35, "Rh": 1.59, "O": -1.04}, "charges_of_unlike_sites_e": {"O1": -1.08, "O2": -1.0}, "mean_basin_volumes_Å3": {"Cu": 9.1, "Zn": 10.8, "Rh": 10.8, "O": 11.4}}, "ground_state": {"method": "r²SCAN+U", "program": "our DFT code", "energy_above_hull_meV_per_atom": 40, "magnetic_order": "ferrimagnetic"}, "notes_on_the_results": {"notes": ["The remaining notes are on the crystal's structure and ground state.", "The crystal comes out as a metal with its U, which suits insulators: a U favours moments, and an order of charges or orbitals that would open a gap can be missed.", "The ground state leaves out spin–orbit coupling, which is strong on Rh, and can change or remove the moments, and with them the order and any gap."]}, "run_times": {"this_property": ["Our DFT code, r²SCAN+U single point with Bader charges (14 atoms, 576 k-points, spin-polarised): 40 s on 16 vCPUs (AMD EPYC)."]}}